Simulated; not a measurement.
{"material": "amorphous Fe₇₆B₁₆Si₈", "nominal_atomic_percent": {"B": 16.0, "Fe": 76.0, "Si": 8.0}, "how_its_cells_were_made": "The learned potential PET-OMat-S 1.0 cooled 4 melts of about 100 atoms (starting temperature 2400 to 2600 K) at 67 to 71 K/ps, with its pressure corrected to DFT's, to 45% of their starting temperature, and then to 300 K in a few ps. VASP, in r²SCAN at one k-point, with collinear spin from a ferromagnetic start, then relaxed each glass's atoms and volume at 0 K. So fast a quench leaves more disorder than a real glass has, and the composition may really crystallise or unmix.", "cell": "Number 1 of 4. One cell's values scatter about the glass's.", "atoms_in_the_cell": {"B": 16, "Fe": 76, "Si": 8}, "structure": {"method": "A learned potential's quench, relaxed in r²SCAN by VASP.", "cubic_cell_side_angstrom": 10.258, "positions_angstrom": {"B": [[9.54, 7.96, 1.3], [4.82, 4.1, 5.12], [7.19, 7.37, 9.32], [7.56, 4.75, 4.8], [9.71, 4.86, 2.86], [5.73, 1.27, 6.18], [7.1, 0.76, 5.23], [0.11, 0.97, 6.45], [2.02, 8.33, 5.01], [6.29, 8.06, 5.55], [7.64, 0.04, 8.51], [1.48, 5.36, 6.0], [9.81, 9.54, 6.66], [3.93, 6.78, 8.06], [1.09, 6.54, 8.88], [6.54, 9.6, 2.56]], "Fe": [[0.6, 1.03, 2.73], [7.58, 5.75, 8.09], [3.26, 6.67, 1.54], [7.43, 7.83, 1.23], [10.18, 3.29, 1.43], [6.7, 0.5, 0.86], [0.63, 4.82, 9.84], [2.82, 10.07, 4.12], [2.29, 6.38, 4.42], [2.8, 3.47, 5.41], [6.28, 9.66, 6.83], [5.82, 7.24, 7.41], [5.32, 6.33, 4.69], [6.21, 9.11, 9.34], [2.1, 7.07, 7.1], [6.85, 7.92, 3.59], [10.05, 5.72, 7.42], [0.44, 8.43, 8.39], [1.48, 1.53, 5.0], [3.74, 5.51, 6.33], [9.23, 5.76, 1.22], [3.54, 2.85, 9.38], [2.41, 3.79, 1.21], [9.83, 5.34, 4.8], [8.28, 8.36, 7.6], [6.87, 1.34, 3.23], [4.68, 4.67, 0.83], [0.32, 9.65, 4.63], [2.34, 1.27, 1.05], [6.97, 5.53, 0.35], [1.89, 1.93, 7.37], [10.04, 0.45, 8.5], [3.78, 0.69, 6.33], [3.99, 8.24, 5.93], [7.69, 5.72, 3.07], [8.21, 9.23, 5.16], [7.35, 3.32, 1.44], [4.57, 0.33, 2.5], [1.75, 9.66, 6.72], [8.63, 4.17, 9.55], [1.07, 7.31, 0.53], [8.54, 3.36, 3.54], [6.0, 4.03, 3.33], [1.2, 5.67, 2.29], [5.49, 9.8, 4.56], [4.76, 2.5, 1.7], [2.22, 0.24, 9.12], [3.88, 7.96, 3.46], [6.8, 2.83, 5.35], [9.84, 2.88, 8.0], [1.02, 3.65, 3.63], [8.22, 1.15, 6.92], [4.62, 2.99, 7.05], [5.8, 1.16, 8.33], [8.81, 9.58, 2.56], [5.11, 6.95, 9.89], [6.21, 4.93, 6.38], [2.06, 4.31, 7.81], [8.58, 4.05, 6.39], [4.69, 2.11, 4.42], [9.37, 7.34, 3.4], [3.62, 4.61, 3.31], [0.09, 7.58, 5.81], [5.11, 8.61, 1.32], [2.8, 9.21, 1.34], [5.92, 2.95, 9.87], [7.92, 6.66, 5.68], [9.23, 6.88, 9.53], [8.66, 9.31, 10.04], [2.89, 5.67, 9.63], [4.99, 4.91, 8.53], [9.1, 1.38, 4.64], [1.21, 8.29, 2.83], [2.76, 8.12, 9.35], [8.17, 1.77, 9.57], [4.41, 0.45, 10.19]], "Si": [[5.55, 6.4, 2.21], [0.49, 3.45, 5.97], [4.22, 9.38, 8.05], [2.8, 2.18, 3.12], [1.11, 2.44, 9.67], [7.05, 3.21, 7.86], [8.77, 1.46, 1.71], [0.55, 9.76, 0.67]]}}, "density": {"method": "The volume that VASP's r²SCAN gave after the learned potential's quench.", "known_error": "Against 31 measured amorphous metals it was 3% high on average, and its root-mean-square error in a change was 9%.", "g_per_cm3": 7.14}}